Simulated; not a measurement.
{"series": "Al(iPr-amd)I* (iPr-amd is N,N'-diisopropylacetamidinate, C8H17N2), on the clean faces of conductors", "what_changes": "the face", "about": "These values are gathered from the members' own records, and the series may have further members that aren't given here. A pair of members is compared in the methods that have both. The methods disagree on it if two put it in opposite orders, each by more than any stated margin, and it's otherwise too close to tell if one is within that margin. Signs are counted likewise. A percentage is null where the mean size is within the margin. Agreement between methods doesn't show that they're right.", "quantities": [{"quantity": "the energy of Al(solid) + 8 CH4(g) + 2 NH3(g) + HI(g) → Al(iPr-amd)I* + 11 H2(g), in eV", "methods_and_checks": ["Plane-wave PAW DFT. rev-vdW-DF2 made the structures and vibrations, from starts that learned potentials proposed, and r²SCAN+rVV10, optB88-vdW and RPBE are single points on those structures. optB88-vdW is close kin to rev-vdW-DF2, so their agreement shows little, and RPBE has no dispersion, so it binds large fragments too weakly. A star marks what is adsorbed. Each fragment is alone in its cell on a clean face, where a film that grows is crowded and rough. Energies are electronic, with no zero-point energy unless they say so. Against 9 binding energies of H, O and small molecules on Ru, Rh and Ir, derived from measurements, the mean absolute error was 0.33 eV (29% of the mean size) in rev-vdW-DF2, 0.49 (43%) in r²SCAN+rVV10, 0.33 (29%) in optB88-vdW and 0.29 (25%) in RPBE. In rev-vdW-DF2, all of them were too strong. RPBE's error is mostly that of NH₃ and two alkanes, which it binds too weakly or not at all. In rev-vdW-DF2, 7 differences between them of over 0.2 eV (0.61 on average) were 25% off, and 100% had the right sign. So rev-vdW-DF2 missed our pass mark (0.2 eV and 25%, with differences under 50% off and 85% right in sign). Trends between faces are barely tested. No measured case had a halogen, a precursor or a large ligand, or was on Mo or a compound. In all 26 whole reactions that were checked against tabulated enthalpies (of metal halides, carbonyls and RuO₄), all four methods put the way from the gaseous precursor to the film too far uphill, by a mean 1.6 to 1.9 eV a molecule (47% to 57% of the mean size). Their spread doesn't show this error, and how it's shared among the steps is unknown."], "members": [{"member": "CoAl(110)", "note": "In DFT 3 of its 6 starts didn't stay whole, and the lowest of those became Al(iPr-amd)* + I*, so this minimum may be a high and short-lived one, whose energy is no guide to how strongly the face binds it.", "rev-vdW-DF2": 1.5, "r²SCAN+rVV10": 2.03, "optB88-vdW": 1.23, "RPBE": 4.87}, {"member": "NiAl(100)", "note": "In DFT 1 of its 3 starts didn't stay whole, and the lowest of those became Al(iPr-amd)* + I*, so this minimum may be a high and short-lived one, whose energy is no guide to how strongly the face binds it.", "rev-vdW-DF2": 2.1, "r²SCAN+rVV10": 2.75, "optB88-vdW": 1.65, "RPBE": 6.12}, {"member": "NiAl(110)", "note": "It is 0.14 eV higher in rev-vdW-DF2 in the lowest pose found with no bond past the usual limit. In DFT 1 of its 6 starts didn't stay whole, and the lowest of those became Al(iPr-amd)* + I*, so this minimum may be a high and short-lived one, whose energy is no guide to how strongly the face binds it.", "rev-vdW-DF2": 2.74, "r²SCAN+rVV10": 3.29, "optB88-vdW": 2.45, "RPBE": 6.04}, {"member": "Ni₂Al₃(10-11)", "note": "In DFT 1 of its 4 starts didn't stay whole, and the lowest of those became Al(iPr-amd)* + I*, so this minimum may be a high and short-lived one, whose energy is no guide to how strongly the face binds it.", "rev-vdW-DF2": 2.56, "r²SCAN+rVV10": 3.32, "optB88-vdW": 2.13, "RPBE": 6.41}, {"member": "η₂-CuAl(001)", "rev-vdW-DF2": 2.69, "r²SCAN+rVV10": 3.42, "optB88-vdW": 2.19, "RPBE": 6.64}, {"member": "θ-CuAl₂(001)", "rev-vdW-DF2": 3.25, "r²SCAN+rVV10": 4.19, "optB88-vdW": 2.76, "RPBE": 6.97}, {"member": "θ-CuAl₂(101)", "rev-vdW-DF2": 3.21, "r²SCAN+rVV10": 3.76, "optB88-vdW": 2.82, "RPBE": 6.68}], "agreement": {"margin": 0.05, "all methods but RPBE": {"on_each_member's_sign": {"agree": 7, "disagree": 0}, "on_each_pair's_order": {"agree": 18, "disagree": 2, "too_close_to_tell": 1}}, "all methods": {"on_each_member's_sign": {"agree": 7, "disagree": 0}, "on_each_pair's_order": {"agree": 16, "disagree": 4, "too_close_to_tell": 1}}, "r²SCAN+rVV10 against rev-vdW-DF2": {"on_each_member's_sign": {"agree": 7, "disagree": 0}, "on_each_pair's_order": {"agree": 18, "disagree": 0, "too_close_to_tell": 3}, "mean_difference": 0.673, "mean_absolute_difference_as_percent_of_the_mean_size": 26.1, "mean_absolute_difference_in_changes_between_members_as_percent_of_their_mean_size": 23.9}, "optB88-vdW against rev-vdW-DF2": {"on_each_member's_sign": {"agree": 7, "disagree": 0}, "on_each_pair's_order": {"agree": 19, "disagree": 0, "too_close_to_tell": 2}, "mean_difference": -0.403, "mean_absolute_difference_as_percent_of_the_mean_size": 15.6, "mean_absolute_difference_in_changes_between_members_as_percent_of_their_mean_size": 15.0}, "RPBE against rev-vdW-DF2": {"on_each_member's_sign": {"agree": 7, "disagree": 0}, "on_each_pair's_order": {"agree": 16, "disagree": 2, "too_close_to_tell": 3}, "mean_difference": 3.67, "mean_absolute_difference_as_percent_of_the_mean_size": 142.3, "mean_absolute_difference_in_changes_between_members_as_percent_of_their_mean_size": 48.4}}}]}